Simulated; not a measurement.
{"series": "Defects on P's site in GaP, at a charge of +2, as scatterers of heat", "what_changes": "the guest", "about": "These values are gathered from the members' own records, and the series may have further members that aren't given here. A pair of members is compared in the methods that have both. The methods disagree on it if two put it in opposite orders, each by more than any stated margin, and it's otherwise too close to tell if one is within that margin. Signs are counted likewise. A percentage is null where the mean size is within the margin. Agreement between methods doesn't show that they're right.", "quantities": [{"quantity": "the thermal resistivity that 1e20 defects per cm³ add at 300 K, in m K/kW", "methods_and_checks": ["Each value is from VASP's force constants in that method, our T-matrix for one defect, and phono3py's Boltzmann equation, with our own sum over the three lowest branches. HSE06 and PBEsol take part of their force constants from r²SCAN, so the three aren't independent. Scattering by free carriers is left out, and for dopants that give them the measured added resistivity is typically four times r²SCAN's. For other impurities r²SCAN's is typically off by a factor of 1.6, either way. Both missed our pass mark of 1.5. Defects nearly always lower the conductivity, so the tally of signs says little here."], "members": [{"member": "H", "note": "It's rough in every method, for a reason that its own record gives. In r²SCAN the guest has moved 0.7 Å off the site of the P that it replaces, so it isn't a plain substitution.", "r²SCAN": 31.5, "HSE06": 30.1, "PBEsol": 36.0}, {"member": "F", "note": "In r²SCAN the guest has moved 0.7 Å off the site of the P that it replaces, so it isn't a plain substitution.", "r²SCAN": 24.9, "HSE06": 23.2, "PBEsol": 26.0}, {"member": "Cl", "r²SCAN": 17.8, "HSE06": 18.2, "PBEsol": 16.9}], "agreement": {"all methods": {"on_each_member's_sign": {"agree": 3, "disagree": 0}, "on_each_pair's_order": {"agree": 3, "disagree": 0}}, "HSE06 against r²SCAN": {"on_each_member's_sign": {"agree": 3, "disagree": 0}, "on_each_pair's_order": {"agree": 3, "disagree": 0}, "mean_difference": -0.9, "mean_absolute_difference_as_percent_of_the_mean_size": 4.7, "mean_absolute_difference_in_changes_between_members_as_percent_of_their_mean_size": 15.3}, "PBEsol against r²SCAN": {"on_each_member's_sign": {"agree": 3, "disagree": 0}, "on_each_pair's_order": {"agree": 3, "disagree": 0}, "mean_difference": 1.57, "mean_absolute_difference_as_percent_of_the_mean_size": 8.8, "mean_absolute_difference_in_changes_between_members_as_percent_of_their_mean_size": 39.4}}}, {"quantity": "the fall in the conductivity, as a mean over directions, at 300 K with 1e20 defects per cm³, in per cent", "methods_and_checks": ["Each value is from VASP's force constants in that method, our T-matrix for one defect, and phono3py's Boltzmann equation, with our own sum over the three lowest branches. HSE06 and PBEsol take part of their force constants from r²SCAN, so the three aren't independent. Scattering by free carriers is left out, and for dopants that give them the measured added resistivity is typically four times r²SCAN's. For other impurities r²SCAN's is typically off by a factor of 1.6, either way. Both missed our pass mark of 1.5. Defects nearly always lower the conductivity, so the tally of signs says little here."], "members": [{"member": "H", "note": "It's rough in every method, for a reason that its own record gives. In r²SCAN the guest has moved 0.7 Å off the site of the P that it replaces, so it isn't a plain substitution.", "r²SCAN": 76.4, "HSE06": 77.3, "PBEsol": 78.0}, {"member": "F", "note": "In r²SCAN the guest has moved 0.7 Å off the site of the P that it replaces, so it isn't a plain substitution.", "r²SCAN": 71.9, "HSE06": 72.4, "PBEsol": 71.9}, {"member": "Cl", "r²SCAN": 64.6, "HSE06": 67.3, "PBEsol": 62.4}], "agreement": {"margin": 1.0, "all methods": {"on_each_member's_sign": {"agree": 3, "disagree": 0}, "on_each_pair's_order": {"agree": 3, "disagree": 0}}, "HSE06 against r²SCAN": {"on_each_member's_sign": {"agree": 3, "disagree": 0}, "on_each_pair's_order": {"agree": 3, "disagree": 0}, "mean_difference": 1.37, "mean_absolute_difference_as_percent_of_the_mean_size": 1.9, "mean_absolute_difference_in_changes_between_members_as_percent_of_their_mean_size": 18.6}, "PBEsol against r²SCAN": {"on_each_member's_sign": {"agree": 3, "disagree": 0}, "on_each_pair's_order": {"agree": 3, "disagree": 0}, "mean_difference": -0.2, "mean_absolute_difference_as_percent_of_the_mean_size": 1.8, "mean_absolute_difference_in_changes_between_members_as_percent_of_their_mean_size": 32.2}}}, {"quantity": "the guest's mean stiffness against being moved alone, as a change in per cent from that of the atom that it replaces", "methods_and_checks": ["Each value is from VASP's force constants in that method, our T-matrix for one defect, and phono3py's Boltzmann equation, with our own sum over the three lowest branches. HSE06 and PBEsol take part of their force constants from r²SCAN, so the three aren't independent. Scattering by free carriers is left out, and for dopants that give them the measured added resistivity is typically four times r²SCAN's. For other impurities r²SCAN's is typically off by a factor of 1.6, either way. Both missed our pass mark of 1.5."], "members": [{"member": "H", "note": "It's rough in every method, for a reason that its own record gives. In r²SCAN the guest has moved 0.7 Å off the site of the P that it replaces, so it isn't a plain substitution.", "r²SCAN": -72.0, "HSE06": -73.0, "PBEsol": -75.0}, {"member": "F", "note": "In r²SCAN the guest has moved 0.7 Å off the site of the P that it replaces, so it isn't a plain substitution.", "r²SCAN": -75.0, "HSE06": -76.0, "PBEsol": -75.0}, {"member": "Cl", "r²SCAN": -81.0, "HSE06": -82.0, "PBEsol": -81.0}], "agreement": {"margin": 2.0, "all methods": {"on_each_member's_sign": {"agree": 3, "disagree": 0}, "on_each_pair's_order": {"agree": 2, "disagree": 0, "too_close_to_tell": 1}}, "HSE06 against r²SCAN": {"on_each_member's_sign": {"agree": 3, "disagree": 0}, "on_each_pair's_order": {"agree": 3, "disagree": 0}, "mean_difference": -1.0, "mean_absolute_difference_as_percent_of_the_mean_size": 1.3, "mean_absolute_difference_in_changes_between_members_as_percent_of_their_mean_size": 0.0}, "PBEsol against r²SCAN": {"on_each_member's_sign": {"agree": 3, "disagree": 0}, "on_each_pair's_order": {"agree": 2, "disagree": 0, "too_close_to_tell": 1}, "mean_difference": -1.0, "mean_absolute_difference_as_percent_of_the_mean_size": 1.3, "mean_absolute_difference_in_changes_between_members_as_percent_of_their_mean_size": 33.3}}}]}